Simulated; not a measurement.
{"formula": "La2Au4ZnGa3", "space_group": "P-4m2", "property": "optical response and colour of a metal", "method": {"name": "r²SCAN", "program": "dft", "known_error": "In our tests on 21 metals, its reflectance near 633 nm missed the measured one by 4 percentage points in the median, but by 19 to 28 in copper, TiN and AuAl₂, and in an earlier test by 38 in VN."}, "notes": ["The spectrum is that of independent particles, without local fields or spin–orbit coupling. The free electrons' damping isn't calculated, but taken as 0.1 eV. The transitions between bands are smeared by 0.1 eV, and their lifetimes, which would smooth peaks and dips, are left out.", "A reflectance is a flat surface's at normal incidence, and the colour is that of its mirror reflection in daylight. They and ε are means over polarisations. The film is free-standing and has that mean ε, and the sunlight is AM1.5G. The sphere is far smaller than the wavelength, and a value for a range is a mean over photon energy.", "r²SCAN puts the filled d bands of Au too high, so any transitions from them begin too low, in a true metal by some tenths of an eV. r²SCAN misplaces the f levels of La, so the transitions from or to them are unreliable.", "The lowest plasmon is taken as the first energy at which ε₁ rises through zero with an ε₂ under 2, or under 5 if that zero is sharp. The strongest peak of energy loss can lie far higher. Over 8 eV ε₁ often grazes zero, so the plasmon can be many eV wide, and another zero could have counted. Its energy hasn't been tested against measurement."], "values": {"unscreened_plasma_energy_of_free_electrons_eV": 4.28, "least_unscreened_plasma_energy_over_polarisations_eV": 2.99, "polarisation_of_plasmon_and_onset": "across c", "lowest_plasmon_eV": 11.45, "interband_onset_eV": null, "reflectance_percent": {"450 nm": 48, "550 nm": 59, "633 nm": 59, "650 nm": 60}, "permittivity_at_633_nm": {"ε1": -5.7, "ε2": 16}, "interband_ε2": {"0.5 eV": 87, "0.75 eV": 46, "1 eV": 29, "1.25 eV": 23, "1.5 eV": 20, "2 eV": 16, "3 eV": 8.4, "5 eV": 7.8}, "plasmonic_quality_−ε1/ε2_at_633_nm": 0.35, "colour_CIELAB": {"L*": 81, "a*": -4, "b*": 10, "C*": 11}, "sunlight_absorbed_by_an_opaque_piece_percent": 37, "daylight_through_a_10_nm_film_percent": 30, "width_of_hyperbolic_range_eV": 0.0, "absorption_of_a_small_sphere_in_water_um2_per_um3": {"400 to 700 nm": 24, "700 to 1350 nm": 5.5}, "mean_interband_ε2_from_800_to_2500_nm": 36}, "structure": {"cell": {"a": 4.467, "c": 10.413}, "sites": [["La", "2g", 0, 0.5, 0.2523], ["Au", "1a", 0, 0, 0], ["Au", "1b", 0.5, 0.5, 0], ["Au", "2g", 0, 0.5, 0.6279], ["Zn", "1c", 0.5, 0.5, 0.5], ["Ga", "1d", 0, 0, 0.5], ["Ga", "2g", 0, 0.5, 0.8694]], "relaxed_in": "r²SCAN", "starting_structure": "a calculated one from the Alexandria database"}, "ground_state": {"method": "r²SCAN", "program": "dft", "energy_above_hull_meV_per_atom": 0, "magnetic_order": "none"}, "notes_on_the_results": {"notes": ["The free electrons' plasma energy is 4.28 eV (4.8 across c and 3.0 along c). The plasmon is given for light polarised across c, where the crystal conducts best. That polarisation's ε₁ first rises through zero at 3.35 eV, but with an ε₂ of 8.0 that is too damped to count as a plasmon. The lowest zero that is sharp, or has little loss, is the plasmon at 11.45 eV.", "Up to 8 eV, the mean ε₂ of the transitions between bands has a local peak of 10 at 4.3 eV. For light polarised across c, the ε₂ of the transitions between bands is already over 1 at 0.3 eV, the lowest energy that is looked at, so no onset is given. A clear window, in which it stays under 1 just above the plasmon, is looked for only where the plasmon lies under 5 eV.", "The absorption of a small sphere of it in water has no strong, clear peak between 0.5 and 5 eV, but rises to 67 μm² per μm³ by 5 eV. The sphere's plasmon needs ε₁ near −3.5 and a small ε₂.", "From 4.26 eV to 4.95 eV, ε₁ is negative for one polarisation and positive for another, and that is the widest of several such stretches. But to count as hyperbolic it has to be larger in size than ε₂ in both, and no such range is 0.05 eV wide. Within that stretch it comes nearest at 4.72 eV, where ε is −2.7 + 7.6i across c and 1.8 + 8.0i along c."]}, "run_times": {"this_property": ["r²SCAN single point with independent-particle optics (10 atoms, 294 k-points, 147-point k-mesh for the optics, 162 bands, k·p interpolation between the k-points): 2.0 min on 4 vCPUs (AMD EPYC)."]}}